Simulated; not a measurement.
{"formula": "MgCd7Te8", "space_group": "F-43m", "property": "phonon-limited carrier mobility", "of": {"carriers": "holes"}, "method": {"name": "Iterated Boltzmann equation with all phonons and electron–phonon matrix elements in PBEsol at the structure given, dipoles and quadrupoles included, on bands that our own script fitted to HSE06's, with spin–orbit coupling in the bands but not in the permittivities", "program": "ABINIT 10.8.3, and our DFT code for HSE06's bands", "known_error": "It leaves out defects, dopants and two-phonon scattering, and in our tests on ten mobilities it gave 0.7 to 3.2 times the measured value, and typically 1.7 times."}, "notes": ["The mobility is the ordered model's. Order can split the bands' edges, and scattering by disorder is left out, so the disordered alloy's may be several times lower.", "The permittivities are PBEsol's, with its gap widened by 0.93 eV, as much as HSE06 widens it between PBEsol's edges. 1/ε∞ − 1/ε₀, together with the polar phonons' energy, sets how strongly those of long wavelength scatter. The polar phonons that scatter most may lie below the highest. At shorter wavelengths the scattering keeps more of PBEsol's own screening.", "The remaining notes are on the crystal's structure and ground state.", "The gap in r²SCAN+rVV10 is typically 20 to 30% too narrow, by our tests.", "With spin–orbit coupling a gap in r²SCAN+rVV10 is usually too narrow, so it needn't be nearer the real one than the gap without."], "caution": "The crystal's structure or ground state is in some doubt; see the notes after the results.", "structure": {"cell": {"a": 13.013}, "sites": [["Mg", "4a", 0, 0, 0], ["Cd", "4b", 0.5, 0.5, 0.5], ["Cd", "24g", 0.0007, 0.25, 0.25], ["Te", "16e", 0.1236, 0.1236, 0.1236], ["Te", "16e", 0.625, 0.625, 0.625]], "relaxed_in": "r²SCAN+rVV10", "starting_structure": "an ordered model of a disordered alloy, made by putting other elements into a structure from the Materials Project or the Crystallography Open Database and relaxing it with the learned potential PET-OMat"}, "values": {"drift_mobility_300K_cm2_per_V_s": 91, "weighted_mobility_300K_cm2_per_V_s": 72, "diffusion_coefficient_300K_cm2_per_s": 2.4, "momentum_relaxation_time_300K_fs": 29, "acoustic_branches_share_of_resistance_to_nearest_5_percent": 5, "conductivity_mass_300K_in_electron_masses": 0.57, "density_of_states_mass_of_all_valleys_300K_in_electron_masses": 0.85, "effective_density_of_states_300K_1e19_per_cm3": 2.0, "modelled_seebeck_coefficient_at_1e18_per_cm3_300K_microvolt_per_K": 450, "modelled_highest_power_factor_300K_microwatt_per_cm_K2": 13, "electronic_permittivity": 6.9, "static_permittivity": 9.8, "highest_phonon_energy_meV": 31}, "ground_state": {"method": "r²SCAN+rVV10", "program": "our DFT code", "energy_above_hull_meV_per_atom": 1, "magnetic_order": "none"}, "notes_on_the_results": {"notes": ["The holes lie in one valley at Γ. The band nearest the gap holds 94% of the holes, and the next bands hold the rest.", "The Seebeck coefficient and the power factor are from a model with these carriers alone, in which the conductivity is a power of the energy, fitted to the Boltzmann equation's solution. The power factor is the highest within the doping that the model covers, at about 4 × 10¹⁹ per cm³. The model leaves out scattering by dopants, screening by their carriers, and phonon drag. In our tests on 19 samples of seven crystals, within the doping that it covers, the model gave 0.3 to 1.4 times the measured Seebeck coefficients, and typically 0.8 times. It gave 1.2 to 6 times four measured power factors.", "With PBEsol's own bands (conductivity mass 0.64 mₑ) and electronic permittivity (8.5), the mobility would be about 1.2 times as high. With a third as many wavevectors for the carriers, the mobility is 5% higher.", "The remaining notes are on the crystal's structure and ground state.", "The ground state's band edges weren't searched for again with spin–orbit coupling, so its gap with that may be too wide."]}, "run_times": {"this_property": ["ABINIT, PBEsol search for band valleys with its ground state (16 atoms, bands with spin–orbit coupling): 2.8 h on 32 vCPUs (Intel Xeon).", "ABINIT, PBEsol DFPT electron–phonon coupling with its ground state and iterative Boltzmann mobilities (16 atoms, 2×2×2 q-mesh, k-meshes up to 28×28×28 near the band edge, bands with spin–orbit coupling): 15 h on 60 vCPUs (Intel Xeon)."]}}